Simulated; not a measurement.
{"formula": "Rb4SeS", "space_group": "P4/mmm", "property": "band gap", "method": {"name": "HSE06, without phonons or spin–orbit coupling, but for the values that name the coupling", "program": "dft", "known_error": "In our tests on 150 semiconductors to which it gave 1 to 4 eV, HSE06 missed the measured gap by 0.3 eV on average, and was up to about 1 eV too narrow in ionic ones."}, "values": {"band_gap_eV": 2.83, "gap_type": "direct", "valence_top_at": "Γ", "conduction_bottom_at": "Γ", "least_direct_gap_eV": 2.83, "band_gap_with_spin_orbit_eV": 2.79}, "structure": {"cell": {"a": 5.541, "c": 7.855}, "sites": [["Rb", "4i", 0, 0.5, 0.2573], ["Se", "1a", 0, 0, 0], ["S", "1d", 0.5, 0.5, 0.5]], "relaxed_in": "r²SCAN+rVV10", "starting_structure": "a calculated one from the Open Quantum Materials Database"}, "ground_state": {"method": "r²SCAN+rVV10", "program": "dft", "energy_above_hull_meV_per_atom": 4, "band_gap_eV": 2.18, "magnetic_order": "none"}, "notes_on_the_results": {"notes": ["The gap with spin–orbit coupling is HSE06's, less the 0.04 eV that the coupling takes from the gap in r²SCAN on this structure."]}, "run_times": {"this_property": ["HSE06 single point (6 atoms, 32 k-points): 6 s on 16 vCPUs (Intel Xeon).", "r²SCAN single point, 2 runs (6 atoms): 4 s (36 k-points) and 6 s (150 k-points) on 4 vCPUs (Intel Xeon).", "r²SCAN single point with band energies, 2 runs (6 atoms, 36 k-points): 6 s (bands at 20 k-points) and 8 s (bands at 46 k-points) on 4 vCPUs (Intel Xeon).", "r²SCAN+SOC single point with band energies (6 atoms, 36 k-points, with a search for the band edges over many further k-points): 9 s on 16 vCPUs (Intel Xeon).", "Together these used 5.6 vCPU-minutes.", "Of these, the runs added for a study of the band edges with spin–orbit coupling (methods run: r²SCAN, r²SCAN+SOC) used 4.0 vCPU-minutes.", "A calculation may also rest on runs that weren't added for it."]}}